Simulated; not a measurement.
{"material": "amorphous Al₀.₇Ti₀.₃O₁.₆₅ on monolayer WS₂", "family": "amorphous insulators on monolayer channels", "design": {"channel": "WS2", "host": "Al", "guest": "Ti", "share": 0.3, "nitrogen": 0}, "what": "one periodic stack of amorphous Al₀.₇Ti₀.₃O₁.₆₅ and monolayer WS₂, with two interfaces", "formula": "Al34Ti15W12H8O85S24", "method": "A stack is periodic, with one perfect trigonal prismatic sheet of 12 formula units between the two faces of a film of the insulator. The film was melted and quenched alone by the learned potential PET-MAD, with every mass set to 25 u, and four hydrogens on each face, which extra anions balance (two H₂O in an oxide). Restraints kept it within 21 Å, the anions apart, and each hydrogen on an anion near its face. That potential, with D3's dispersion, laid the sheet on the film and set the stack's height. Then r²SCAN+rVV10 relaxed its atoms for up to about eight steps at Γ, and r²SCAN at one other k-point lined up the sheet and the film's middle by the potentials at their atoms. The insulator's edges are medians over 6 cells of the glass alone, which PET-MAD quenched and r²SCAN relaxed. They are from PBE0 with 1/ε∞ of exact exchange, in one snapshot of PET-MAD's zero-point and 300 K vibrations. The sheet is cut from the 2H crystal, as r²SCAN+rVV10 relaxes that. Its edges are the free sheet's in HSE06, each moved as spin–orbit coupling moves r²SCAN's. The code is our DFT code, but for the crystal, the spin–orbit shifts and the glass's ε∞, which are VASP's.", "check_against_measurements": {"summary": "This method failed its check, against 20 barriers for holes by photoemission on MoS₂ and WS₂ of one or more layers. A change of insulator was 1.31 eV off (root mean square), where 0.5 was allowed and predicting no change gives 1.28. The values were 1.0 eV off, and the worst, one each of TiO₂ and ZnO, 2.5 eV. Three changes of channel on silica were 0.95 eV off, against 0.57. Six conduction edges by internal photoemission were from 0.4 eV too low to 1.4 eV too high. These figures are from before hydrogen was tethered to the anions in the melt. The channel's gap, which the barrier for electrons subtracts, is unchecked, as are the density, the permittivity and the bonds.", "properties": {}}, "caveats": ["The barriers rest on the dipoles of the film's faces, which the potential and the assumed amount of hydrogen set, and the standard errors leave that out. The potential feels no long-range field, and nothing keeps a film unpolarised. So a stack's barriers are for the film's middle, between faces whose own can differ by 2 eV. An insulator that is grown on a sheet may meet it quite differently, and its screening of the sheet's gap isn't included.", "A stack has a gap if r²SCAN gives it over 0.3 eV at its one k-point. The others are averaged in, and the mean is unsound if they are the majority.", "By our own rule, a cell is partly crystallised if its cations' strongest Bragg peak is over half a perfect crystal's. Glassy ones have 0.15 to 0.4 of it, and some lie between.", "The hybrid's gaps of these glasses can miss those of real films by about 2 eV either way. Silica's is 9.9 eV against a measured 8.9 (Afanas'ev and Stesmans, 2000).", "The quick quench leaves defects in some films, such as molecules of water, or silicon with under four anions."], "against_photoemission": "This very pair wasn't compared. In the check's Al₂O₃ on monolayer WS₂, the barrier for holes is 0.32 eV above one group's measured value. This design may miss by another amount.", "this_stack": {"electron_barrier_ev": 1.083, "hole_barrier_ev": 2.889, "r2scan_gap_at_one_k_point_ev": 2.037}, "mean_of_all_stacks": {"electron_barrier_ev": 0.918, "hole_barrier_ev": 3.051, "percent_with_a_gap": 100.0}, "partly_crystallised": false, "strongest_bragg_peak_of_the_cations": 0.177, "closest_pair_across_without_hydrogen": {"atoms": "S–O", "angstrom": 2.9}, "hydrogens_on_no_anion": 0, "oxygens_with_two_or_more_hydrogens": 0, "quench_ps": 14.4, "structure_from_learned_potential": {"lattice_angstrom": [[10.97, 0.0, 0.0], [-5.485, 9.5, 0.0], [0.0, 0.0, 26.98]], "sites_fractional": [["W", 0.171, 0.6627, 0.0405], ["S", 0.8378, 0.329, 0.9825], ["S", 0.8369, 0.3296, 0.0985], ["W", 0.3369, 0.9956, 0.0404], ["S", 0.0042, 0.6626, 0.9828], ["S", 0.0041, 0.6625, 0.0983], ["W", 0.1712, 0.1625, 0.0407], ["S", 0.8384, 0.8306, 0.9824], ["S", 0.8374, 0.8296, 0.0982], ["W", 0.3376, 0.4965, 0.0406], ["S", 0.0031, 0.1631, 0.9839], ["S", 0.004, 0.1623, 0.098], ["W", 0.5042, 0.8296, 0.0403], ["S", 0.1701, 0.4949, 0.9828], ["S", 0.1705, 0.4962, 0.0985], ["W", 0.5044, 0.33, 0.0405], ["S", 0.1706, 0.9966, 0.9828], ["S", 0.1707, 0.9962, 0.0985], ["W", 0.6711, 0.6628, 0.0401], ["S", 0.3373, 0.3296, 0.9831], ["S", 0.3373, 0.3298, 0.0985], ["W", 0.8364, 0.9954, 0.0405], ["S", 0.5042, 0.6627, 0.9823], ["S", 0.5049, 0.6635, 0.0982], ["W", 0.6709, 0.163, 0.0404], ["S", 0.3375, 0.8295, 0.9823], ["S", 0.3377, 0.8296, 0.0982], ["W", 0.8371, 0.4956, 0.0404], ["S", 0.5036, 0.163, 0.9826], ["S", 0.5039, 0.163, 0.0981], ["W", 0.0043, 0.8294, 0.0405], ["S", 0.6707, 0.4958, 0.9823], ["S", 0.671, 0.4966, 0.0982], ["W", 0.0034, 0.3299, 0.041], ["S", 0.6714, 0.9966, 0.9825], ["S", 0.6708, 0.9966, 0.0983], ["O", 0.282, 0.0517, 0.6374], ["Al", 0.6679, 0.4348, 0.6325], ["O", 0.1243, 0.2592, 0.493], ["O", 0.9931, 0.8827, 0.631], ["Ti", 0.5427, 0.7934, 0.7895], ["Al", 0.5826, 0.1051, 0.8121], ["Al", 0.0216, 0.0619, 0.4565], ["O", 0.7701, 0.2323, 0.6898], ["O", 0.9979, 0.6688, 0.3746], ["Al", 0.0662, 0.4239, 0.3572], ["O", 0.7568, 0.172, 0.7888], ["Al", 0.185, 0.1893, 0.5426], ["Ti", 0.1959, 0.7103, 0.525], ["O", 0.0918, 0.9464, 0.7347], ["O", 0.4337, 0.4677, 0.6797], ["O", 0.8792, 0.8306, 0.3378], ["O", 0.5608, 0.2237, 0.7726], ["Al", 0.0875, 0.3591, 0.541], ["O", 0.5886, 0.2127, 0.8624], ["Al", 0.2103, 0.0763, 0.6892], ["Al", 0.8496, 0.0887, 0.8085], ["O", 0.2208, 0.352, 0.5807], ["O", 0.5026, 0.8065, 0.7238], ["O", 0.2315, 0.6661, 0.6968], ["O", 0.04, 0.0703, 0.5784], ["O", 0.1985, 0.5931, 0.3811], ["Al", 0.9587, 0.0348, 0.6417], ["O", 0.1966, 0.8872, 0.4089], ["O", 0.9751, 0.6451, 0.6621], ["O", 0.3931, 0.5953, 0.7738], ["O", 0.6458, 0.3932, 0.6957], ["O", 0.6455, 0.0425, 0.5412], ["O", 0.1421, 0.0215, 0.5053], ["O", 0.5801, 0.8209, 0.4723], ["O", 0.4239, 0.0598, 0.4646], ["O", 0.6978, 0.5552, 0.3519], ["Al", 0.034, 0.8518, 0.3754], ["O", 0.4352, 0.8987, 0.6356], ["Ti", 0.0187, 0.247, 0.2632], ["O", 0.8953, 0.7854, 0.5411], ["O", 0.9498, 0.2349, 0.2008], ["Ti", 0.896, 0.9057, 0.7487], ["O", 0.0666, 0.7388, 0.8005], ["O", 0.9342, 0.4849, 0.7384], ["O", 0.0148, 0.4199, 0.6406], ["O", 0.6781, 0.8256, 0.3015], ["Al", 0.0585, 0.9121, 0.5668], ["Ti", 0.3981, 0.4774, 0.6068], ["O", 0.4033, 0.637, 0.6347], ["O", 0.6609, 0.3224, 0.3756], ["O", 0.5031, 0.3742, 0.6022], ["Al", 0.3461, 0.9702, 0.6006], ["O", 0.5091, 0.9217, 0.8174], ["O", 0.6994, 0.1383, 0.4513], ["Ti", 0.8514, 0.2764, 0.6237], ["Al", 0.2706, 0.2086, 0.8461], ["Ti", 0.7336, 0.9826, 0.4353], ["O", 0.0385, 0.3993, 0.2936], ["Al", 0.4168, 0.4753, 0.8147], ["Al", 0.5443, 0.3912, 0.3692], ["O", 0.1329, 0.0131, 0.3406], ["O", 0.9124, 0.2504, 0.5554], ["Al", 0.9059, 0.6035, 0.7779], ["Al", 0.3182, 0.332, 0.4602], ["O", 0.392, 0.2743, 0.3382], ["O", 0.8514, 0.7101, 0.741], ["Al", 0.3765, 0.8423, 0.6976], ["O", 0.3463, 0.5101, 0.4542], ["Al", 0.0511, 0.5465, 0.6862], ["O", 0.151, 0.1643, 0.8942], ["O", 0.1804, 0.4098, 0.7177], ["O", 0.7283, 0.6194, 0.6204], ["Al", 0.1575, 0.2477, 0.7425], ["O", 0.8363, 0.8989, 0.6891], ["Al", 0.4902, 0.2665, 0.5523], ["Al", 0.5737, 0.1219, 0.5001], ["Ti", 0.1992, 0.9125, 0.7812], ["O", 0.716, 0.0624, 0.3662], ["Ti", 0.892, 0.7106, 0.4775], ["O", 0.1837, 0.3567, 0.3722], ["Al", 0.3235, 0.5323, 0.3893], ["O", 0.2174, 0.1602, 0.4261], ["O", 0.7458, 0.8966, 0.79], ["O", 0.5376, 0.4571, 0.7763], ["O", 0.9246, 0.0968, 0.2989], ["Al", 0.8291, 0.5057, 0.3789], ["Ti", 0.2099, 0.1948, 0.3473], ["O", 0.6765, 0.8379, 0.5816], ["Ti", 0.8769, 0.7272, 0.6673], ["O", 0.86, 0.0109, 0.4926], ["Al", 0.8159, 0.9782, 0.3455], ["O", 0.4565, 0.0982, 0.5599], ["O", 0.691, 0.6008, 0.5052], ["O", 0.9278, 0.0729, 0.404], ["O", 0.4924, 0.3892, 0.4324], ["O", 0.7044, 0.8356, 0.394], ["O", 0.3867, 0.7702, 0.549], ["Al", 0.484, 0.368, 0.7204], ["Al", 0.6568, 0.6969, 0.3501], ["O", 0.1841, 0.8458, 0.5681], ["O", 0.7418, 0.3476, 0.6039], ["O", 0.3143, 0.2201, 0.7278], ["O", 0.4906, 0.5931, 0.5525], ["Ti", 0.7496, 0.3135, 0.7412], ["O", 0.3343, 0.9403, 0.7365], ["O", 0.9893, 0.1072, 0.7702], ["O", 0.8743, 0.1023, 0.8711], ["Ti", 0.3404, 0.5668, 0.7077], ["Al", 0.6392, 0.4455, 0.4717], ["Al", 0.4991, 0.798, 0.6005], ["O", 0.0964, 0.1471, 0.6804], ["Al", 0.5877, 0.3589, 0.8206], ["O", 0.3594, 0.2794, 0.5185], ["Al", 0.1555, 0.7091, 0.417], ["Al", 0.262, 0.0283, 0.4517], ["O", 0.8009, 0.5357, 0.4414], ["O", 0.6239, 0.3098, 0.5085], ["O", 0.8344, 0.0863, 0.625], ["O", 0.2591, 0.0513, 0.8259], ["Al", 0.7363, 0.2187, 0.3915], ["O", 0.2883, 0.7213, 0.4645], ["O", 0.7696, 0.463, 0.8085], ["O", 0.1963, 0.2537, 0.2746], ["O", 0.5174, 0.6495, 0.8465], ["Ti", 0.4297, 0.6826, 0.4946], ["O", 0.9045, 0.3821, 0.3836], ["O", 0.2422, 0.3192, 0.8036], ["O", 0.0542, 0.6959, 0.4792], ["O", 0.4456, 0.3541, 0.8579], ["Ti", 0.7982, 0.0424, 0.5547], ["O", 0.1288, 0.5317, 0.538], ["O", 0.9567, 0.8628, 0.4359], ["O", 0.4745, 0.5805, 0.357], ["Al", 0.7005, 0.6928, 0.5612], ["H", 0.903, 0.8369, 0.3031], ["H", 0.889, 0.1489, 0.1835], ["H", 0.5942, 0.8285, 0.294], ["H", 0.2868, 0.3327, 0.2663], ["H", 0.9593, 0.104, 0.8823], ["H", 0.1518, 0.2448, 0.9084], ["H", 0.5703, 0.6687, 0.8768], ["H", 0.5579, 0.192, 0.8964]]}, "structure_after_r2scan": {"lattice_angstrom": [[10.97, 0.0, 0.0], [-5.485, 9.5, 0.0], [0.0, 0.0, 26.98]], "sites_fractional": [["W", 0.1599, 0.6508, 0.0386], ["S", 0.8269, 0.3176, 0.9804], ["S", 0.826, 0.3177, 0.097], ["W", 0.3258, 0.9835, 0.0387], ["S", 0.9933, 0.6508, 0.9804], ["S", 0.9933, 0.651, 0.0966], ["W", 0.1605, 0.1507, 0.0389], ["S", 0.8265, 0.8176, 0.9802], ["S", 0.8265, 0.8172, 0.0967], ["W", 0.3264, 0.484, 0.039], ["S", 0.9927, 0.151, 0.9818], ["S", 0.9926, 0.1495, 0.0964], ["W", 0.4931, 0.818, 0.0386], ["S", 0.1596, 0.4834, 0.9807], ["S", 0.1597, 0.4844, 0.0971], ["W", 0.4934, 0.3185, 0.0389], ["S", 0.16, 0.9848, 0.9804], ["S", 0.1598, 0.9836, 0.097], ["W", 0.6601, 0.6508, 0.0386], ["S", 0.3267, 0.3178, 0.9811], ["S", 0.3268, 0.3177, 0.0973], ["W", 0.8253, 0.9833, 0.0386], ["S", 0.4929, 0.6507, 0.9806], ["S", 0.4936, 0.6513, 0.0968], ["W", 0.6604, 0.151, 0.0386], ["S", 0.3264, 0.8174, 0.9803], ["S", 0.3263, 0.8174, 0.0968], ["W", 0.8264, 0.4841, 0.0386], ["S", 0.493, 0.1512, 0.9809], ["S", 0.4932, 0.1507, 0.0966], ["W", 0.9935, 0.8178, 0.0385], ["S", 0.6598, 0.4841, 0.9803], ["S", 0.6603, 0.4847, 0.0969], ["W", 0.9927, 0.3178, 0.0391], ["S", 0.6595, 0.9841, 0.9802], ["S", 0.6597, 0.9844, 0.0969], ["O", 0.2837, 0.052, 0.6391], ["Al", 0.6728, 0.4389, 0.6328], ["O", 0.1268, 0.2613, 0.4937], ["O", 0.9942, 0.8835, 0.6311], ["Ti", 0.5438, 0.7934, 0.7895], ["Al", 0.5828, 0.1058, 0.8109], ["Al", 0.0264, 0.0675, 0.458], ["O", 0.7732, 0.2368, 0.6896], ["O", 0.0001, 0.6731, 0.3752], ["Al", 0.0684, 0.427, 0.3582], ["O", 0.7576, 0.1729, 0.788], ["Al", 0.189, 0.1936, 0.5436], ["Ti", 0.1992, 0.7142, 0.525], ["O", 0.0968, 0.9489, 0.7364], ["O", 0.4378, 0.4726, 0.6807], ["O", 0.883, 0.8358, 0.3386], ["O", 0.5635, 0.2271, 0.7717], ["Al", 0.0904, 0.3624, 0.5414], ["O", 0.5903, 0.2136, 0.8612], ["Al", 0.215, 0.0792, 0.691], ["Al", 0.8482, 0.0878, 0.808], ["O", 0.2236, 0.3556, 0.5814], ["O", 0.5053, 0.807, 0.7236], ["O", 0.234, 0.6691, 0.697], ["O", 0.0459, 0.0741, 0.5797], ["O", 0.1999, 0.5963, 0.3822], ["Al", 0.9631, 0.0378, 0.6425], ["O", 0.2002, 0.8911, 0.4095], ["O", 0.9762, 0.6453, 0.662], ["O", 0.3938, 0.5972, 0.7745], ["O", 0.6504, 0.3991, 0.696], ["O", 0.6478, 0.0465, 0.5423], ["O", 0.1453, 0.0254, 0.5058], ["O", 0.5831, 0.8257, 0.4737], ["O", 0.4275, 0.064, 0.4654], ["O", 0.6995, 0.5592, 0.353], ["Al", 0.0381, 0.8566, 0.3758], ["O", 0.4381, 0.9012, 0.636], ["Ti", 0.0245, 0.2531, 0.2641], ["O", 0.8979, 0.7886, 0.5413], ["O", 0.9609, 0.2423, 0.2014], ["Ti", 0.8993, 0.907, 0.7495], ["O", 0.0685, 0.7408, 0.802], ["O", 0.9386, 0.4881, 0.7388], ["O", 0.0205, 0.4219, 0.6412], ["O", 0.6826, 0.8319, 0.3028], ["Al", 0.062, 0.9152, 0.567], ["Ti", 0.4011, 0.481, 0.6076], ["O", 0.4051, 0.6396, 0.6349], ["O", 0.6643, 0.3253, 0.3758], ["O", 0.5068, 0.3773, 0.6032], ["Al", 0.3494, 0.9738, 0.6014], ["O", 0.5101, 0.9223, 0.8167], ["O", 0.7039, 0.1434, 0.4522], ["Ti", 0.8558, 0.2801, 0.6243], ["Al", 0.2718, 0.2101, 0.8469], ["Ti", 0.7388, 0.9872, 0.4358], ["O", 0.0411, 0.4038, 0.2948], ["Al", 0.4188, 0.4777, 0.8157], ["Al", 0.5479, 0.3933, 0.3697], ["O", 0.1373, 0.0181, 0.3415], ["O", 0.9159, 0.2528, 0.5558], ["Al", 0.9096, 0.6056, 0.7782], ["Al", 0.3213, 0.3355, 0.4604], ["O", 0.3951, 0.2803, 0.3387], ["O", 0.8549, 0.7117, 0.7413], ["Al", 0.3798, 0.8447, 0.6981], ["O", 0.3477, 0.5128, 0.455], ["Al", 0.054, 0.5486, 0.6864], ["O", 0.1441, 0.1625, 0.8922], ["O", 0.1824, 0.4117, 0.7186], ["O", 0.731, 0.6228, 0.6204], ["Al", 0.1601, 0.2501, 0.7436], ["O", 0.8402, 0.9011, 0.6897], ["Al", 0.4929, 0.2705, 0.553], ["Al", 0.5775, 0.1263, 0.5008], ["Ti", 0.2033, 0.914, 0.7828], ["O", 0.7208, 0.0658, 0.3675], ["Ti", 0.8946, 0.7143, 0.4777], ["O", 0.1865, 0.3604, 0.3733], ["Al", 0.3256, 0.5369, 0.3901], ["O", 0.2211, 0.1641, 0.4267], ["O", 0.7473, 0.8968, 0.7893], ["O", 0.5398, 0.4603, 0.777], ["O", 0.9341, 0.1039, 0.3012], ["Al", 0.832, 0.5101, 0.3793], ["Ti", 0.2127, 0.2, 0.3473], ["O", 0.6787, 0.8407, 0.5822], ["Ti", 0.8789, 0.729, 0.6676], ["O", 0.8628, 0.0131, 0.4936], ["Al", 0.8208, 0.9817, 0.3462], ["O", 0.46, 0.1029, 0.5611], ["O", 0.6929, 0.606, 0.5052], ["O", 0.9321, 0.0778, 0.4054], ["O", 0.4955, 0.393, 0.4327], ["O", 0.7096, 0.8392, 0.3956], ["O", 0.3899, 0.7734, 0.5494], ["Al", 0.4882, 0.3723, 0.721], ["Al", 0.6586, 0.7009, 0.351], ["O", 0.1883, 0.8505, 0.5684], ["O", 0.749, 0.3542, 0.6041], ["O", 0.3189, 0.2246, 0.7286], ["O", 0.4931, 0.5958, 0.5533], ["Ti", 0.7528, 0.3179, 0.7415], ["O", 0.3376, 0.942, 0.7375], ["O", 0.9915, 0.1081, 0.7714], ["O", 0.8628, 0.096, 0.8709], ["Ti", 0.342, 0.5687, 0.7081], ["Al", 0.6417, 0.4499, 0.4724], ["Al", 0.5017, 0.8007, 0.601], ["O", 0.0994, 0.148, 0.682], ["Al", 0.589, 0.36, 0.8208], ["O", 0.363, 0.2841, 0.519], ["Al", 0.1577, 0.7127, 0.4174], ["Al", 0.2656, 0.0322, 0.4521], ["O", 0.8032, 0.5388, 0.442], ["O", 0.6272, 0.3145, 0.5093], ["O", 0.8382, 0.0887, 0.6258], ["O", 0.2662, 0.0548, 0.8268], ["Al", 0.7403, 0.2228, 0.3924], ["O", 0.2925, 0.7276, 0.4651], ["O", 0.7712, 0.464, 0.8078], ["O", 0.2022, 0.26, 0.2752], ["O", 0.5213, 0.6525, 0.8466], ["Ti", 0.4329, 0.6862, 0.4954], ["O", 0.9078, 0.3861, 0.3852], ["O", 0.2449, 0.3216, 0.8044], ["O", 0.0568, 0.699, 0.4794], ["O", 0.4474, 0.3551, 0.8584], ["Ti", 0.8004, 0.0457, 0.5556], ["O", 0.1343, 0.5354, 0.5377], ["O", 0.9611, 0.8671, 0.4366], ["O", 0.4766, 0.5898, 0.3579], ["Al", 0.7041, 0.6972, 0.5616], ["H", 0.9061, 0.8407, 0.3039], ["H", 0.9098, 0.1613, 0.1805], ["H", 0.5997, 0.8356, 0.294], ["H", 0.2937, 0.3342, 0.2652], ["H", 0.9357, 0.0807, 0.8844], ["H", 0.1218, 0.2361, 0.8973], ["H", 0.5737, 0.6742, 0.877], ["H", 0.5564, 0.1914, 0.8948]]}, "definitions": "The barrier for holes is the channel's valence edge less the insulator's, and that for electrons is the insulator's conduction edge less the channel's. By our own rule, the glass's valence edge passes over one filled level for every 20 anions, which in oxides usually puts it 0.2 to 0.7 eV under the highest, and with nitrogen can put it further. Its conduction edge passes over up to as many empty levels that are spread over fewer than ten atoms.", "run_times": ["r²SCAN and HSE06 on the channel in our DFT code, 2 runs (3 to 12 atoms): 22 to 28 s each on 16 vCPUs (AMD EPYC, Intel Xeon).", "melt, quench and vibrations of the glass with PET-MAD, 6 runs (114 atoms): 2,612 to 3,048 s each on 4 vCPUs (AMD EPYC).", "r²SCAN relaxation of the glass in our DFT code, 6 runs (114 atoms): 104 to 600 s each on 16 vCPUs (AMD EPYC, Intel Xeon).", "levels of the glass in our DFT code, once with HSE06 and twice with dielectric-dependent PBE0, 6 runs (114 atoms): 201 to 953 s each on 16 vCPUs (AMD EPYC).", "melt and quench of the film with PET-MAD, 16 runs (142 atoms): 2,264 to 2,552 s each on 4 vCPUs (AMD EPYC).", "relaxation of the sheet on the film with PET-MAD and D3, 16 runs (178 atoms): 269 to 775 s each on 4 vCPUs (AMD EPYC, Intel Xeon).", "r²SCAN+rVV10 relaxation of the stack in our DFT code, 16 runs (178 atoms): 60 to 148 s each on 16 vCPUs (AMD EPYC, Intel Xeon)."]}